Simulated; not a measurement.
{"formula": "CaSnS3", "space_group": "Pnma", "property": "effective masses", "method": {"name": "r²SCAN without spin–orbit coupling or phonons, as the bare bands' conductivity masses, averaged over each edge's carriers at 300 K", "program": "The DFT code and BoltzTraP2 26.3.1", "known_error": "In our tests against HSE06 with spin–orbit coupling, r²SCAN's mean masses were 8% off for the electrons of 12 semiconductors and 13% off for the holes of nine, which were mostly too light."}, "notes": ["A carrier's mass is the harmonic mean over directions.", "The distance to the next band is the least at one k-point, among the states within 0.1 eV of the edge.", "Coordinates of k are in the reciprocal axes of the conventional cell.", "The remaining notes are on the crystal's structure and ground state.", "The gap in r²SCAN is typically 20 to 30% too narrow, by our tests."], "caution": "The crystal's structure or ground state is in some doubt; see the notes after the results.", "structure": {"cell": {"a": 8.35, "b": 3.807, "c": 13.662}, "sites": [["Ca", "4c", 0.0592, 0.25, 0.1819], ["Sn", "4c", 0.3222, 0.25, 0.9455], ["S", "4c", 0.2018, 0.25, 0.7815], ["S", "4c", 0.3534, 0.25, 0.5118], ["S", "4c", 0.4838, 0.25, 0.1078]], "relaxed_in": "r²SCAN", "starting_structure": "a calculated one from the Alexandria database"}, "values": {"electron_mass_mₑ": 0.59, "electron_masses_by_direction_mₑ": {"along b": 0.31, "along c": 0.84, "along a": 1.5}, "electron_density_of_states_mass_mₑ": 0.99, "effective_density_of_conduction_states_at_300_K_per_cm3": 2.5e+19, "conduction_bottom_at": "near k = (0.17, 0, 0)", "distance_to_the_next_conduction_band_eV": 0.14, "hole_mass_mₑ": 0.86, "hole_masses_by_direction_mₑ": {"along b": 0.55, "along a": 0.61, "along c": 22}, "hole_density_of_states_mass_mₑ": 2.9, "effective_density_of_valence_states_at_300_K_per_cm3": 1.2e+20, "valence_top_at": "near k = (0, 0.18, 0.22)", "distance_to_the_next_valence_band_eV": 0.0}, "ground_state": {"method": "r²SCAN", "program": "dft", "energy_above_hull_meV_per_atom": 62, "magnetic_order": "none"}, "notes_on_the_results": {"notes": ["The remaining notes are on the crystal's structure and ground state.", "Learned potentials relaxed some other structures of this formula and put them higher, and DFT didn't calculate them, so one may still be lower."]}, "run_times": {"this_property": ["r²SCAN single point with band energies, 6 runs (20 atoms, 24 k-points): from 14 s (bands at 36 k-points) to 80 s (bands at 320 k-points) on 16 vCPUs (Intel Xeon), summing to 5.3 min.", "r²SCAN single point with band energies (20 atoms, 24 k-points, bands at 2 k-points): 28 s on 4 vCPUs (Intel Xeon).", "BoltzTraP2, band interpolation and Boltzmann transport (20 atoms, 6 bands, 656 irreducible k-points): 17 s on 4 vCPUs (AMD EPYC).", "Together these used 88 vCPU-minutes."]}}